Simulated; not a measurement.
{"formula": "Nd2Ti2O7", "space_group": "P2_1", "property": "elastic stiffness", "method": {"name": "r²SCAN, from the stresses under strains of about 1% with the atoms relaxed, at 0 K", "program": "our DFT code", "known_error": "In our tests of r²SCAN on semiconductors and insulators without moments, the bulk modulus was typically 6% from the measured one (167 crystals), and the shear modulus 4%, mostly too high (57)."}, "notes": ["The constants are the independent ones, in Voigt's notation, with x along a and y in the plane of a and b.", "The first three moduli are a polycrystal's, as Hill's means of Reuss's and Voigt's bounds, and they give the sound speeds and the Debye temperature. The hydrostatic bulk modulus is a single crystal's, in the limit of zero pressure. The minimum conductivity is Cahill's estimate of what vibrations alone would carry in the same solid fully disordered, at high temperature, and isn't the crystal's.", "An elastically stable crystal can still have unstable vibrations.", "With 4f held in the core, any softening from those electrons' order or their response to a strain is left out. In our tests on 19 such crystals of trivalent lanthanides, eight of them elements, the bulk modulus was typically 4% from the measured one.", "The remaining notes are on the crystal's structure and ground state.", "Nd is calculated as trivalent, with its 4f electrons held in the core, so their moment and levels are left out. Its PAW file is pslibrary's, regenerated with an added f projector that was set by agreement with VASP.", "The gap in r²SCAN is usually too narrow, but the 4f levels that are left out, above all Pr's and Tb's, can really lie inside a wide gap, and make the real one narrower still."], "structure": {"cell": {"a": 7.671, "b": 5.488, "c": 13.108, "beta": 98.49}, "sites": [["Nd", "2a", 0.1453, 0, 0.0718], ["Nd", "2a", 0.2293, 0.5975, 0.4106], ["Nd", "2a", 0.2815, 0.1091, 0.6211], ["Nd", "2a", 0.3509, 0.5688, 0.8826], ["Ti", "2a", 0.0315, 0.5936, 0.6197], ["Ti", "2a", 0.0728, 0.0679, 0.8204], ["Ti", "2a", 0.4144, 0.5601, 0.1743], ["Ti", "2a", 0.4719, 0.0953, 0.3777], ["O", "2a", 0.0224, 0.9109, 0.6831], ["O", "2a", 0.0431, 0.3355, 0.5196], ["O", "2a", 0.0781, 0.8008, 0.9058], ["O", "2a", 0.1164, 0.3984, 0.7276], ["O", "2a", 0.1301, 0.2849, 0.9286], ["O", "2a", 0.174, 0.6607, 0.195], ["O", "2a", 0.2228, 0.0422, 0.3908], ["O", "2a", 0.2729, 0.6843, 0.5921], ["O", "2a", 0.3272, 0.0033, 0.8062], ["O", "2a", 0.3734, 0.2776, 0.1116], ["O", "2a", 0.4094, 0.7684, 0.0587], ["O", "2a", 0.4326, 0.4148, 0.3186], ["O", "2a", 0.4673, 0.3363, 0.5214], ["O", "2a", 0.4972, 0.4025, 0.7305]], "relaxed_in": "r²SCAN", "starting_structure": "a measured one from the Crystallography Open Database"}, "values": {"bulk_modulus_GPa": 160, "shear_modulus_GPa": 78.5, "young_modulus_GPa": 202, "poisson_ratio": 0.29, "elastically_stable": true, "elastic_constants_GPa": {"C11": 319, "C12": 149, "C13": 114, "C22": 277, "C23": 86.3, "C33": 201, "C44": 53.6, "C55": 83.7, "C66": 123, "C15": 0.4, "C25": 1.1, "C35": 0.1, "C46": 1.2}, "density_g_per_cm3": 6.04, "hydrostatic_bulk_modulus_GPa": 154, "bulk_modulus_bounds_GPa": [154, 166], "shear_modulus_bounds_GPa": [75.0, 82.0], "universal_anisotropy_index": 0.55, "bulk_over_shear_modulus": 2.04, "young_moduli_along_x_y_z_GPa": [213, 201, 155], "linear_compressibilities_along_x_y_z_per_TPa": [0.91, 2.0, 3.6], "longitudinal_sound_speed_km_per_s": 6.62, "transverse_sound_speed_km_per_s": 3.61, "mean_sound_speed_km_per_s": 4.02, "debye_temperature_K": 517, "minimum_lattice_thermal_conductivity_W_per_m_K": 1.4}, "measured": ["Measured on Nd2Ti2O7 (P21/m): density 5850 kg/m³, or 5.85 g/cm³.", "Measured on Nd2Ti2O7 (P21/m): density 5850 kg/m³."], "ground_state": {"method": "r²SCAN", "program": "our DFT code", "energy_above_hull_meV_per_atom": 0, "magnetic_order_without_4f_moments": "none"}, "run_times": {"this_property": ["Our DFT code, r²SCAN relaxation in a fixed cell for the elastic constants, 9 runs (44 atoms, 36 k-points): from 49 s to 3.2 min (both of those: 7 steps) on 16 vCPUs, summing to 16 min."]}}